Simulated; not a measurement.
{"material": "Rh(001) on N-ended MoN(11−20) (δ-MoN structure)", "family": "metal films on conducting carbides and nitrides", "design": {"metal": "Rh(001)", "substrate": "MoN(11-20):N"}, "interface": "Rh(001) on N-ended MoN(11−20) (δ-MoN structure)", "metal_structure": "fcc", "model": "A clean film on a clean face, at 0 K. It is strained to a common cell with at least six of its atoms to a layer, and never to a smaller one or a multiple of that, even where the two lattices match, so it usually meets the face at many different sites. The work of adhesion is the work to part them, or twice the metal's surface energy if that is less. The contact angle follows from it by the Young–Dupré equation.", "method": "r²SCAN+rVV10 with PAW at 450 eV, in the DFT code. The learned potential PET-MAD searched for the face's reconstruction and the film's placing, and DFT relaxed the lowest that it found, with the ceramic's lower half held and the film's outer layers rigid. There is no dipole correction. Each material's crystal and surface energy, and an insulator's band edges, were calculated once beforehand, and aren't among this design's timed runs.", "check_against_measurements": {"summary": "The work of adhesion was compared with published wetting, mostly read at second hand (Samsonov 1980, Xiao 1996, Nicholas 1998, Frage 2002, and others). Nearly all is of liquid drops, whose works were divided by 0.78, the median ratio of the liquids' measured tensions to the calculated surface energies. Only six pairs on these crystals were scored, too few for a verdict. Changes between Ag, Cu, Co and Ni on TiN were 0.89 J/m² off, against 1.68 for predicting none. The one change of substrate was 2.7 J/m² off, against a single doubtful angle for Co on ZrN, so the least change is supported only for a change of metal. On TiN and TiC, Ag, Cu, Co and Sn came out 0.5 to 1.2 J/m² too high. Pairs that reacted in the laboratory or were disputed were left out, though some are allowed here, such as Co on TiC. The angle was not scored, and the height is unchecked. Those six are all on the rock salt structure. Two that were found later, Cu on Mo₂C and Ag on Ti₂SnC, were missed by 0.1 and 0.2 J/m². The second was calculated to wet fully, so its value is just twice silver's surface energy. The other structures are unchecked, as are films of Sb, Bi and compounds.", "properties": {"work of adhesion": {"bar": "missed, with an error in a change of 1.30 J/m² where at most 0.45 was allowed, on 4 independent changes where 8 were needed", "least_change_taken_as_resolved": "1.5 J/m²"}}}, "warnings": ["This face's ending names its highest atoms, or an ionic crystal's highest cation, which needn't make up its whole outer plane."], "work_of_adhesion_J_per_m2": 3.03, "work_to_part_J_per_m2": 3.03, "work_to_part_before_sides_relax_J_per_m2": 4.47, "work_to_part_by_PET_MAD_J_per_m2": 2.13, "given_back_as_sides_relax_J_per_m2": {"film": 0.71, "ceramic": 0.73}, "contact_angle_degrees": 91, "metal_surface_energy_J_per_m2": 3.08, "ceramic_surface_energy_mean_of_both_faces_J_per_m2": 2.89, "first_layer_above_highest_ceramic_atom_angstrom": 0.8, "first_layer_to_nearest_ceramic_atom": {"Rh–Mo": {"least_angstrom": 2.54, "mean_angstrom": 2.75, "film_atoms": 15, "film_atoms_near_the_least": 13, "near_means_within_angstrom": 0.35}, "Rh–N": {"least_angstrom": 1.94, "mean_angstrom": 2.08, "film_atoms": 15, "film_atoms_near_the_least": 14, "near_means_within_angstrom": 0.35}}, "in_the_top_angstrom_of_a_cell_of_the_bare_face": "2 N", "area_angstrom2": 111.6, "film_principal_strains": [0.0355, 0.0015], "angle_as_laid_between_film_shortest_in_plane_bond_and_face_shortest_repeat_degrees": 14.1, "k_mesh": [3, 3, 1], "crystals": ["MoN is indexed in P63mc, with a = 5.723 Å, c = 5.630 Å, as DFT relaxed it. It started from the Crystallography Open Database's entry 1532798, which PET-MAD relaxed first."], "structure_relaxed_by_PET_MAD": {"cell_angstrom": [[0.0, 11.26, 0.0], [-9.913, 5.63, 0.0], [0.0, 0.0, 25.839]], "elements": ["Mo", "Mo", "Mo", "Mo", "N", "N", "N", "N", "N", "N", "N", "N", "Mo", "Mo", "Mo", "Mo", "Mo", "Mo", "N", "N", "N", "N", "N", "N", "Mo", "Mo", "Mo", "Mo", "N", "N", "Mo", "Mo", "Mo", "Mo", "Mo", "Mo", "N", "N", "N", "N", "N", "N", "N", "N", "Mo", "Mo", "Mo", "Mo", "N", "N", "N", "N", "N", "N", "Mo", "Mo", "Mo", "Mo", "Mo", "Mo", "Mo", "Mo", "N", "N", "Mo", "Mo", "Mo", "Mo", "N", "N", "N", "N", "N", "N", "N", "N", "Mo", "Mo", "Mo", "Mo", "N", "N", "N", "N", "Mo", "Mo", "N", "N", "Mo", "Mo", "Mo", "Mo", "Mo", "Mo", "N", "N", "Rh", "Rh", "Rh", "Rh", "Rh", "Rh", "Rh", "Rh", "Rh", "Rh", "Rh", "Rh", "Rh", "Rh", "Rh", "Rh", "Rh", "Rh", "Rh", "Rh", "Rh", "Rh", "Rh", "Rh", "Rh", "Rh", "Rh", "Rh", "Rh", "Rh", "Rh", "Rh", "Rh", "Rh", "Rh", "Rh", "Rh", "Rh", "Rh", "Rh", "Rh", "Rh", "Rh", "Rh", "Rh", "Rh", "Rh", "Rh", "Rh", "Rh", "Rh", "Rh", "Rh", "Rh", "Rh", "Rh", "Rh", "Rh", "Rh", "Rh"], "positions_angstrom": [[-7.3, 14.006, 12.605], [-7.517, 8.356, 12.46], [-2.584, 11.229, 12.492], [-2.386, 5.46, 12.411], [-4.123, 4.266, 12.492], [-4.099, 9.9, 12.531], [-5.714, 12.675, 12.499], [-5.817, 7.176, 12.52], [-3.148, 1.447, 13.767], [-2.452, 6.887, 13.752], [-8.744, 15.459, 12.526], [-8.32, 9.835, 13.457], [-7.376, 11.338, 12.48], [-7.289, 5.622, 12.576], [-2.574, 2.823, 12.419], [-2.605, 8.412, 12.464], [-4.849, 2.823, 11.106], [-4.863, 8.445, 11.16], [-6.553, 4.134, 11.124], [-6.617, 9.751, 11.148], [-3.291, 12.57, 11.084], [-3.281, 6.916, 11.124], [-8.945, 12.676, 12.348], [-9.027, 6.983, 12.512], [-9.896, 11.276, 11.193], [-9.923, 5.542, 11.343], [-0.016, 2.703, 11.138], [-0.017, 8.508, 11.302], [-0.871, 4.068, 12.377], [-1.171, 9.802, 12.528], [-5.07, 11.268, 11.137], [-5.059, 5.657, 11.181], [-2.555, 2.826, 9.696], [-2.541, 8.444, 9.739], [-7.362, 11.256, 9.736], [-7.325, 5.636, 9.755], [-9.145, 15.526, 9.78], [-9.145, 9.868, 9.782], [-0.805, 1.403, 9.746], [-0.775, 7.068, 9.779], [-5.816, 12.705, 9.693], [-5.795, 7.093, 9.715], [-4.115, 4.29, 9.701], [-4.11, 9.889, 9.702], [-2.41, 11.269, 9.601], [-2.41, 5.639, 9.601], [-7.503, 14.084, 9.601], [-7.503, 8.454, 9.601], [-1.652, 4.091, 8.288], [-1.652, 9.72, 8.288], [-8.261, 12.536, 8.288], [-8.261, 6.906, 8.288], [-3.305, 12.714, 8.288], [-3.305, 7.084, 8.288], [-9.777, 14.084, 8.288], [-9.777, 8.454, 8.288], [-4.957, 5.61, 8.288], [-4.957, 11.239, 8.288], [-4.957, 14.054, 8.288], [-4.957, 8.424, 8.288], [-0.136, 11.269, 8.288], [-0.136, 5.639, 8.288], [-6.608, 4.269, 8.288], [-6.608, 9.899, 8.288], [-7.465, 14.074, 6.882], [-7.465, 8.444, 6.882], [-2.449, 11.259, 6.88], [-2.449, 5.629, 6.88], [-4.073, 4.258, 6.889], [-4.073, 9.887, 6.889], [-5.841, 12.702, 6.888], [-5.841, 7.072, 6.888], [-0.862, 1.497, 6.86], [-0.862, 7.127, 6.86], [-9.052, 15.571, 6.861], [-9.052, 9.941, 6.861], [-7.399, 11.273, 6.649], [-7.399, 5.643, 6.649], [-2.515, 2.829, 6.65], [-2.515, 8.459, 6.65], [-6.488, 4.157, 5.532], [-6.488, 9.786, 5.532], [-8.37, 12.6, 5.5], [-8.37, 6.97, 5.5], [-4.842, 2.771, 5.676], [-4.842, 8.401, 5.676], [-3.426, 12.601, 5.532], [-3.426, 6.971, 5.532], [-0.164, 5.536, 5.665], [-0.164, 11.166, 5.665], [-9.75, 8.351, 5.664], [-9.75, 13.98, 5.664], [-5.072, 11.216, 5.676], [-5.072, 5.586, 5.676], [-1.544, 4.157, 5.5], [-1.544, 9.787, 5.5], [-13.568, 24.967, 14.894], [-12.93, 22.328, 14.986], [-12.34, 19.834, 15.0], [-11.614, 17.299, 14.873], [-10.945, 26.109, 14.564], [-16.776, 26.901, 14.754], [-16.081, 24.082, 14.555], [-15.386, 21.376, 14.228], [-14.983, 18.734, 14.449], [-14.22, 27.405, 14.534], [-10.301, 23.655, 13.842], [-19.895, 26.502, 14.425], [-18.926, 23.708, 14.552], [-18.286, 20.99, 14.552], [-17.604, 29.547, 14.842], [-12.596, 26.736, 16.628], [-11.863, 24.117, 16.634], [-11.226, 21.484, 16.655], [-10.522, 18.911, 16.615], [-9.943, 16.28, 16.578], [-15.902, 28.567, 16.583], [-15.245, 25.94, 16.593], [-14.679, 23.314, 16.643], [-14.055, 20.708, 16.629], [-13.366, 18.066, 16.652], [-19.274, 30.535, 16.536], [-18.61, 27.831, 16.577], [-17.873, 25.214, 16.552], [-17.24, 22.586, 16.504], [-16.565, 19.994, 16.517], [-13.605, 25.041, 18.445], [-12.944, 22.413, 18.445], [-12.284, 19.786, 18.445], [-11.623, 17.159, 18.445], [-10.962, 25.791, 18.445], [-16.91, 26.917, 18.445], [-16.249, 24.29, 18.445], [-15.588, 21.663, 18.445], [-14.927, 19.035, 18.445], [-14.266, 27.668, 18.445], [-10.301, 23.164, 18.445], [-19.553, 26.167, 18.445], [-18.892, 23.539, 18.445], [-18.231, 20.912, 18.445], [-17.57, 29.544, 18.445], [-12.614, 26.73, 20.339], [-11.953, 24.102, 20.339], [-11.292, 21.475, 20.339], [-10.631, 18.848, 20.339], [-9.97, 16.22, 20.339], [-15.918, 28.606, 20.339], [-15.258, 25.979, 20.339], [-14.597, 23.352, 20.339], [-13.936, 20.724, 20.339], [-13.275, 18.097, 20.339], [-19.223, 30.483, 20.339], [-18.562, 27.856, 20.339], [-17.901, 25.228, 20.339], [-17.24, 22.601, 20.339], [-16.579, 19.974, 20.339]]}, "structure_relaxed_by_DFT": {"cell_angstrom": [[0.0, 11.26, 0.0], [-9.913, 5.63, 0.0], [0.0, 0.0, 25.839]], "elements": ["Mo", "Mo", "Mo", "Mo", "N", "N", "N", "N", "N", "N", "N", "N", "Mo", "Mo", "Mo", "Mo", "Mo", "Mo", "N", "N", "N", "N", "N", "N", "Mo", "Mo", "Mo", "Mo", "N", "N", "Mo", "Mo", "Mo", "Mo", "Mo", "Mo", "N", "N", "N", "N", "N", "N", "N", "N", "Mo", "Mo", "Mo", "Mo", "N", "N", "N", "N", "N", "N", "Mo", "Mo", "Mo", "Mo", "Mo", "Mo", "Mo", "Mo", "N", "N", "Mo", "Mo", "Mo", "Mo", "N", "N", "N", "N", "N", "N", "N", "N", "Mo", "Mo", "Mo", "Mo", "N", "N", "N", "N", "Mo", "Mo", "N", "N", "Mo", "Mo", "Mo", "Mo", "Mo", "Mo", "N", "N", "Rh", "Rh", "Rh", "Rh", "Rh", "Rh", "Rh", "Rh", "Rh", "Rh", "Rh", "Rh", "Rh", "Rh", "Rh", "Rh", "Rh", "Rh", "Rh", "Rh", "Rh", "Rh", "Rh", "Rh", "Rh", "Rh", "Rh", "Rh", "Rh", "Rh", "Rh", "Rh", "Rh", "Rh", "Rh", "Rh", "Rh", "Rh", "Rh", "Rh", "Rh", "Rh", "Rh", "Rh", "Rh", "Rh", "Rh", "Rh", "Rh", "Rh", "Rh", "Rh", "Rh", "Rh", "Rh", "Rh", "Rh", "Rh", "Rh", "Rh"], "positions_angstrom": [[-7.297, 14.002, 12.553], [-7.476, 8.366, 12.419], [-2.582, 11.222, 12.44], [-2.395, 5.476, 12.351], [-4.114, 4.245, 12.49], [-4.109, 9.899, 12.549], [-5.703, 12.673, 12.518], [-5.802, 7.173, 12.539], [-3.169, 1.419, 13.766], [-2.465, 6.877, 13.736], [-8.742, 15.454, 12.536], [-8.303, 9.822, 13.424], [-7.315, 11.312, 12.463], [-7.279, 5.622, 12.552], [-2.593, 2.818, 12.419], [-2.663, 8.406, 12.47], [-4.857, 2.822, 11.091], [-4.887, 8.451, 11.14], [-6.55, 4.134, 11.126], [-6.612, 9.77, 11.13], [-3.278, 12.58, 11.074], [-3.281, 6.929, 11.114], [-8.901, 12.608, 12.396], [-8.981, 6.976, 12.512], [-9.886, 11.277, 11.19], [-9.873, 5.538, 11.336], [-0.024, 2.662, 11.183], [-0.016, 8.456, 11.366], [-0.88, 4.047, 12.408], [-1.2, 9.74, 12.516], [-5.044, 11.264, 11.136], [-5.059, 5.655, 11.234], [-2.572, 2.833, 9.71], [-2.553, 8.45, 9.74], [-7.38, 11.259, 9.727], [-7.379, 5.647, 9.808], [-9.166, 15.513, 9.791], [-9.147, 9.872, 9.773], [-0.797, 1.425, 9.743], [-0.764, 7.089, 9.786], [-5.817, 12.701, 9.71], [-5.788, 7.065, 9.721], [-4.122, 4.297, 9.715], [-4.11, 9.887, 9.706], [-2.41, 11.269, 9.601], [-2.41, 5.639, 9.601], [-7.503, 14.084, 9.601], [-7.503, 8.454, 9.601], [-1.652, 4.091, 8.288], [-1.652, 9.72, 8.288], [-8.261, 12.536, 8.288], [-8.261, 6.906, 8.288], [-3.305, 12.714, 8.288], [-3.305, 7.084, 8.288], [-9.777, 14.084, 8.288], [-9.777, 8.454, 8.288], [-4.957, 5.61, 8.288], [-4.957, 11.239, 8.288], [-4.957, 14.054, 8.288], [-4.957, 8.424, 8.288], [-0.136, 11.269, 8.288], [-0.136, 5.639, 8.288], [-6.608, 4.269, 8.288], [-6.608, 9.899, 8.288], [-7.465, 14.074, 6.882], [-7.465, 8.444, 6.882], [-2.449, 11.259, 6.88], [-2.449, 5.629, 6.88], [-4.073, 4.258, 6.889], [-4.073, 9.887, 6.889], [-5.841, 12.702, 6.888], [-5.841, 7.072, 6.888], [-0.862, 1.497, 6.86], [-0.862, 7.127, 6.86], [-9.052, 15.571, 6.861], [-9.052, 9.941, 6.861], [-7.399, 11.273, 6.649], [-7.399, 5.643, 6.649], [-2.515, 2.829, 6.65], [-2.515, 8.459, 6.65], [-6.488, 4.157, 5.532], [-6.488, 9.786, 5.532], [-8.37, 12.6, 5.5], [-8.37, 6.97, 5.5], [-4.842, 2.771, 5.676], [-4.842, 8.401, 5.676], [-3.426, 12.601, 5.532], [-3.426, 6.971, 5.532], [-0.164, 5.536, 5.665], [-0.164, 11.166, 5.665], [-9.75, 8.351, 5.664], [-9.75, 13.98, 5.664], [-5.072, 11.216, 5.676], [-5.072, 5.586, 5.676], [-1.544, 4.157, 5.5], [-1.544, 9.787, 5.5], [-13.578, 24.986, 14.864], [-12.902, 22.311, 14.934], [-12.323, 19.806, 14.948], [-11.601, 17.266, 14.803], [-10.904, 26.059, 14.527], [-16.785, 26.903, 14.731], [-16.09, 24.116, 14.542], [-15.294, 21.416, 14.126], [-14.995, 18.791, 14.421], [-14.238, 27.438, 14.5], [-10.336, 23.604, 13.818], [-19.89, 26.47, 14.37], [-18.916, 23.68, 14.526], [-18.252, 20.993, 14.547], [-17.609, 29.538, 14.776], [-12.585, 26.732, 16.564], [-11.855, 24.104, 16.573], [-11.218, 21.456, 16.604], [-10.522, 18.888, 16.574], [-9.946, 16.264, 16.53], [-15.912, 28.562, 16.532], [-15.249, 25.938, 16.559], [-14.662, 23.309, 16.596], [-14.066, 20.709, 16.558], [-13.35, 18.058, 16.601], [-19.257, 30.523, 16.501], [-18.614, 27.834, 16.525], [-17.881, 25.213, 16.503], [-17.227, 22.583, 16.474], [-16.562, 19.974, 16.482], [-13.6, 25.032, 18.389], [-12.94, 22.404, 18.389], [-12.279, 19.777, 18.389], [-11.618, 17.15, 18.389], [-10.957, 25.782, 18.389], [-16.905, 26.908, 18.389], [-16.244, 24.281, 18.389], [-15.583, 21.654, 18.389], [-14.922, 19.027, 18.389], [-14.261, 27.659, 18.389], [-10.296, 23.155, 18.389], [-19.548, 26.158, 18.389], [-18.888, 23.53, 18.389], [-18.227, 20.903, 18.389], [-17.566, 29.536, 18.389], [-12.609, 26.721, 20.283], [-11.948, 24.093, 20.283], [-11.287, 21.466, 20.283], [-10.626, 18.839, 20.283], [-9.966, 16.212, 20.283], [-15.914, 28.597, 20.283], [-15.253, 25.97, 20.283], [-14.592, 23.343, 20.283], [-13.931, 20.716, 20.283], [-13.27, 18.088, 20.283], [-19.218, 30.474, 20.283], [-18.557, 27.847, 20.283], [-17.896, 25.219, 20.283], [-17.235, 22.592, 20.283], [-16.574, 19.965, 20.283]]}, "notes_on_the_results": {"warnings": ["Relaxed from where they part, the two sides would give 3.14 J/m². The work to part is less, since a side lies lower when it's relaxed as it was first made."]}, "run_times": ["search of a film's placings with PET-MAD (156 atoms): 174 s on 16 vCPUs (Intel Xeon).", "r²SCAN+rVV10 relaxation of a slab, 6 runs (60 to 156 atoms): 44 to 1,638 s each on 16 vCPUs (AMD EPYC, Intel Xeon)."]}